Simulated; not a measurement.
{"formula": "C16H13N3", "space_group": "P-1", "property": "refractive index and optical absorption", "method": {"name": "r²SCAN+rVV10 by independent particles, moved to HSE06's gap, without excitons, local fields, phonons or spin–orbit coupling", "program": "dft", "known_error": "In our tests on three crystals of molecules or rare-gas atoms the refractive index was 6 to 9% too high, partly because their relaxed cells are denser than the measured ones."}, "notes": ["Local fields, which are strong in a molecule or a molecular ion, would lower the index most along its bonds, and can halve the birefringence.", "The onsets rest on HSE06's gap, which is too narrow in such crystals, and leave out excitons, which lower a real edge and so take back much of that error, or reverse it. In our two tests, that gap lay 0.3 and 0.4 eV above the measured edge of absorption.", "Coordinates of k are in the reciprocal axes of the conventional cell.", "The remaining notes are on the crystal's structure and ground state.", "In a crystal of molecules, the gap in r²SCAN+rVV10 was typically 35 to 45% narrower than by G₀W₀ in our tests."], "structure": {"cell": {"a": 7.391, "b": 8.18, "c": 10.537, "alpha": 91.5, "beta": 72.72, "gamma": 73.56}, "sites": [["C", "2i", 0.0226, 0.0814, 0.2192], ["C", "2i", 0.0347, 0.9397, 0.3076], ["C", "2i", 0.1138, 0.7577, 0.728], ["C", "2i", 0.1, 0.7597, 0.2329], ["C", "2i", 0.1404, 0.6174, 0.8031], ["C", "2i", 0.1583, 0.0384, 0.0879], ["C", "2i", 0.2389, 0.7255, 0.5931], ["C", "2i", 0.2256, 0.3277, 0.4347], ["C", "2i", 0.2859, 0.8716, 0.0374], ["C", "2i", 0.2925, 0.7234, 0.116], ["C", "2i", 0.3328, 0.0496, 0.8767], ["C", "2i", 0.3806, 0.2023, 0.322], ["C", "2i", 0.3968, 0.8769, 0.904], ["C", "2i", 0.41, 0.0977, 0.7507], ["C", "2i", 0.4496, 0.0295, 0.3456], ["C", "2i", 0.4577, 0.2487, 0.197], ["H", "2i", -0.0177, 0.7442, 0.1957], ["H", "2i", 0.1093, 0.0369, 0.6153], ["H", "2i", 0.0932, 0.2859, 0.4716], ["H", "2i", 0.1188, 0.6668, 0.3039], ["H", "2i", 0.1412, 0.9475, 0.3594], ["H", "2i", 0.1276, 0.2733, 0.9959], ["H", "2i", 0.1811, 0.4551, 0.4043], ["H", "2i", 0.2817, 0.3389, 0.5187], ["H", "2i", 0.3153, 0.6077, 0.0511], ["H", "2i", 0.3647, 0.2288, 0.7291], ["H", "2i", 0.388, -0.0051, 0.4442], ["H", "2i", 0.4206, 0.6987, 0.1532], ["H", "2i", 0.4083, 0.3808, 0.1772], ["N", "2i", 0.1628, 0.5033, 0.866], ["N", "2i", 0.1904, 0.145, 0.9887], ["N", "2i", 0.338, 0.6974, 0.4817]], "relaxed_in": "r²SCAN+rVV10", "starting_structure": "a measured one from the Crystallography Open Database"}, "values": {"refractive_index_at_long_wavelengths": 2.0, "electronic_permittivity": 4.0, "refractive_index_at_589_nm": 2.27, "refractive_index_at_589_nm_by_polarisation": {"at 22° from a": 1.59, "at 36° from b": 2.06, "at 53° from c": 2.94}, "birefringence_at_long_wavelengths": 0.838, "birefringence_at_589_nm": 1.342, "abbe_number": null, "onset_of_direct_absorption_at_1_per_μm_eV": 2.71, "onset_above_band_gap_eV": 0.05, "onset_of_direct_absorption_at_10_per_μm_eV": 2.71, "direct_absorption_at_589_nm_per_μm": 0, "efficiency_of_an_ideal_solar_cell_0.5_μm_thick_by_direct_absorption_percent": 7.4}, "ground_state": {"method": "r²SCAN+rVV10", "program": "dft", "energy_above_hull_meV_per_atom": 202, "magnetic_order": "none"}, "notes_on_the_results": {"notes": ["Every transition is moved up by 0.60 eV, which makes the least direct gap 2.71 eV, as in HSE06. The band gap in HSE06 is 2.66 eV, and without phonons nothing is absorbed between the two.", "The transition across r²SCAN+rVV10's least direct gap, at a point near k = (0, 0.38, −0.25), is weak: its Kane energy 2|p|²/m is 0.74 eV, as a mean over polarisations. The first transition at that point whose mean Kane energy is 1 eV or more lies 0.45 eV higher. But absorption is strong just above that gap, so the transition across the least direct gap doesn't describe the edge.", "Some polarisation reaches 1 per μm at 2.71 eV, and at 3.10 eV all of them do, a spread of 0.39 eV. The first polarisation lies at 57° from b and the last at 49° from a, 58° apart.", "Up to 10 eV, the mean ε₂, smoothed by 0.1 eV, has 8 peaks, of which the lowest in energy and the most prominent are 7.2 at 2.8 eV, 7.8 at 3.2 eV, 3.4 at 5.9 eV and 1.7 at 7.9 eV.", "The mean index rises by 0.5372 from 656 to 486 nm, for an Abbe number of 2.4, which doesn't count, since the crystal absorbs at or near those wavelengths.", "Sunlight (AM1.5G) offers 4.4 mA/cm² above the band gap of 2.66 eV, of which a film 500 nm thick on a mirror, with no reflection at its front, absorbs 3.4. With only the radiative loss of a perfect absorber with that gap, a film's efficiency would be 7.4%.", "The remaining notes are on the crystal's structure and ground state.", "Its volume ends 8% smaller than in the measured structure from which it began. The calculation leaves out thermal and zero-point expansion."]}, "run_times": {"this_property": ["HSE06 single point with band energies (64 atoms, 18 k-points, bands at 10 k-points): 37 s on 32 vCPUs (AMD EPYC).", "r²SCAN+rVV10 single point with independent-particle optics (64 atoms, 36 k-points, 238 bands, k·p interpolation between the k-points): 37 s on 16 vCPUs (AMD EPYC).", "r²SCAN+rVV10 single point with independent-particle optics (64 atoms, 36 k-points, 1 k-point for the optics, 81 empty bands): 43 s on 16 vCPUs (AMD EPYC).", "Together these used 41 vCPU-minutes."]}}